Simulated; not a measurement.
{"formula": "Ga2V2O7", "space_group": "C2/c", "property": "surface energy and band edges", "of": {"face": "(1 0 -1)", "termination": "2 O, with V (out of GaV) at 0.22 Å, Ga (out of GaV) at 0.77 Å and O at 1.26 Å beneath it as cut"}, "method": {"name": "r²SCAN+U (U = 1 eV on V) on a slab, with HSE06 for the band edges that are marked so", "program": "dft", "known_error": "Magnets with a gap are untested, and on ten faces of other crystals ionisation energies were on average 0.8 eV too low in r²SCAN and 0.4 eV off in HSE06, and up to 1.7 and 1.1 too low. No slab in those tests had a U."}, "notes": ["The slab was started in the crystal's magnetic order, and no other was tried at the face.", "The moments are sizes, for each element's outermost atoms, however deep those lie. Each is within a sphere whose radius is about 0.4 of its atom's shortest bond, so a change in that bond at the face changes the value by that alone.", "The cut isn't flat, but goes round some atoms.", "The cut breaks 13.7 V–O (1.85 to 2.28 Å) and 4.6 Ga–O (2.09 Å) bonds per nm², for the two new faces together.", "The slab is bare and stoichiometric. A learned potential (PET-OMat) chose its cut and starting positions, from which r²SCAN+U relaxed it, with its middle held. A reconstruction may have been missed.", "The remaining notes are on the crystal's structure and ground state.", "r²SCAN+U can choose the wrong magnetic order, or give one to a crystal that really has none.", "A U can give moments to a compound with one d electron that really has none, as it does the metal SrVO₃, and VO₂, whose ions really pair."], "caution": "Some of these results are doubtful; see the notes after them.", "structure": {"cell": {"a": 6.426, "b": 8.319, "c": 10.155, "beta": 105.02}, "sites": [["Ga", "8f", 0.0394, 0.1777, 0.4899], ["V", "8f", 0.2394, 0.4756, 0.1973], ["O", "4e", 0, 0.4998, 0.25], ["O", "8f", 0.053, 0.0263, 0.6313], ["O", "8f", 0.1882, 0.2969, 0.1085], ["O", "8f", 0.2231, 0.3423, 0.5915]], "relaxed_in": "r²SCAN+U (U = 1 eV on V)", "starting_structure": "a calculated one from the Alexandria database", "slab": {"atoms": 132, "thickness_A": 18.0, "surface_cell": {"a": 8.32, "b": 10.52, "gamma": 90.0}}}, "values": {"surface_energy_J_per_m2": 0.82, "ionisation_energy_eV": 5.92, "electron_affinity_eV": 5.09, "ionisation_energy_hse06_eV": 7.29, "electron_affinity_hse06_eV": 4.88, "gap_at_face_eV": 0.83, "tensile_surface_stress_averaged_over_directions_N_per_m": 0.3, "outer_atoms_move_out_from_slab_middle_A": {"O": 0.31}, "moment_within_spheres_of_topmost_atoms_μB": {"V": 0.72}, "their_moment_within_spheres_in_the_crystal_μB": {"V": 0.78}}, "ground_state": {"method": "r²SCAN+U", "program": "dft", "energy_above_hull_meV_per_atom": 77, "magnetic_order": "ferromagnetic", "kind_of_order_is_decided_in_this_method": false}, "notes_on_the_results": {"notes": ["Relaxing forms new V–O bonds of 1.91 Å in place of severed ones.", "It moves V atoms by up to 1.1 Å, so the values are of a face that has rearranged, and may no longer end as it was cut.", "HSE06 changes the step in potential across the face by 0.4 eV, far more than usual, so its band edges are less sure.", "In HSE06 the crystal and the slab may have their open shells in different states, so its band edges are less sure.", "In the slab's middle, the orbitals that have a U started from the crystal's own filling. Near its faces they went on from a thinner slab's, which had started from that too. The free atoms were slightly shaken. Some or all of the outer V ions ended in another filling than the crystal's. The outer ions' other fillings weren't searched, and one may lie lower.", "The remaining notes are on the crystal's structure and ground state.", "The magnetic order is undecided, since the lowest states are too close to rank with confidence.", "The gap depends on the order: in r²SCAN+U and on the same k-points, another state, with opposed spins and no net moment, has a gap that is 0.25 eV wider."]}, "run_times": {"this_property": ["The learned potential PET-OMat, first guess at the structure, which DFT may not use (22 atoms): 8 s on 4 vCPUs (AMD EPYC).", "The learned potential PET-OMat, screening and relaxations of candidate slabs, 4 runs: from 3.6 min (at most 96 atoms, 1 face) to 11 min (at most 96 atoms, 13 faces) on 16 vCPUs (AMD EPYC), summing to 23 min.", "r²SCAN+U relaxation in a fixed cell, 11 runs (spin-polarised): from 74 s (22 atoms, 126 k-points, 6 steps) to 15 min (88 atoms, 12 k-points, cell with vacuum, 20 steps) on 16 vCPUs (AMD EPYC), summing to 76 min.", "r²SCAN+U single point, 14 runs (spin-polarised): from 17 s (22 atoms, 144 k-points) to 23 min (66 atoms, 121 k-points, cell with vacuum) on 16 vCPUs (AMD EPYC), summing to 59 min.", "r²SCAN+U single point with band energies, 3 runs (spin-polarised): from 15 s (22 atoms, 75 k-points, bands at 1 k-point) to 11 min (66 atoms, 121 k-points, bands at 38 k-points, cell with vacuum) on 16 vCPUs (AMD EPYC), summing to 22 min.", "r²SCAN+U single point with band energies (22 atoms, 30 k-points, bands at 1 k-point, spin-polarised): 17 s on 4 vCPUs (AMD EPYC).", "HSE06 single point with band energies (22 atoms, 30 k-points, bands at 4 k-points, spin-polarised): 60 s on 16 vCPUs (AMD EPYC).", "HSE06 single point (88 atoms, 4 k-points, spin-polarised, cell with vacuum): 1.9 h on 32 vCPUs (AMD EPYC).", "r²SCAN+U relaxation in a fixed cell, unconverged (66 atoms, 15 k-points, spin-polarised, cell with vacuum, 50 steps): 26 min on 16 vCPUs (AMD EPYC).", "Together these used 115 vCPU-hours.", "These runs were for 4 cuts of its faces together."]}}